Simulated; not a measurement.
{"formula": "Tl2HgPuCl6", "space_group": "R3", "property": "relaxed structure and formation energy", "method": {"name": "r²SCAN+U (U = 1 eV on Pu)", "program": "dft", "known_error": "On 18 oxides and halides of Np and Pu in our tests, each left out of the fit of its elements' energies, it missed measured formation enthalpies by 0.04 eV per atom on average, but, partly against estimated enthalpies, it put some halides 0.05 to 0.27 too low."}, "notes": ["A learned potential took the relaxation's first steps, and DFT finished it. No distortion of lower symmetry was looked for, except any that an order of spins or orbitals brings, so the crystal may be unstable against one.", "The values with spin–orbit coupling rest on a further run, with no atom moved and the spins started along c. All the others leave it out.", "The hull is built from a list of measured and predicted phases of these elements, in the same method. Most of those were relaxed by a learned potential and then loosely by DFT, which in a few left the potential's cell as it was.", "The energies of the metals with a U, and of O₂, F₂ and Cl₂, each have a shift that is fitted to measured formation enthalpies.", "The density takes Pu's mass number as 244.", "A label such as Tl1 counts that element's sites, in the structure's order.", "Our list of phases has no other structure of this formula, so none was compared.", "The moments on plutonium are the spins alone, without the orbital moment, which opposes the spin and is usually as large or larger. The real moments on plutonium, and their order, may be quite different, or they may vanish.", "Plutonium has no stable isotope, so this crystal is radioactive.", "The formation energy isn't corrected for spin–orbit coupling.", "In our tests on NpO₂ and PuO₂, the gap in r²SCAN+U was 0.9 to 1.4 eV too narrow (against the measured gaps in McCleskey et al., J. Appl. Phys. 113, 013515, 2013).", "r²SCAN+U can choose the wrong magnetic order, or give one to a crystal that really has none."], "caution": "Some of these results are doubtful; see the notes after them.", "structure": {"cell": {"a": 7.553, "c": 22.932}, "sites": [["Tl", "3a", 0, 0, 0], ["Tl", "3a", 0, 0, 0.4673], ["Hg", "3a", 0, 0, 0.1533], ["Pu", "3a", 0, 0, 0.6462], ["Cl", "9b", 0.0708, 0.7679, 0.5769], ["Cl", "9b", 0.0875, 0.3625, 0.3797]], "relaxed_in": "r²SCAN+U (U = 1 eV on Pu)", "before_relaxation": {"source": "a calculated one from the Alexandria database", "space_group": "R3", "cell": {"a": 7.92, "c": 21.68}, "sites": [["Tl", "3a", 0, 0, 0], ["Tl", "3a", 0, 0, 0.4714], ["Hg", "3a", 0, 0, 0.17], ["Pu", "3a", 0, 0, 0.6621], ["Cl", "9b", 0.0345, 0.7553, 0.5899], ["Cl", "9b", 0.0703, 0.3841, 0.3959]]}}, "values": {"formation_energy_eV_per_atom": -1.479, "energy_above_hull_meV_per_atom": 153, "band_gap_eV": 1.04, "gap_is_direct": true, "least_direct_gap_eV": 1.04, "density_g_per_cm3": 4.69, "volume_Å3_per_atom": 37.76, "magnetic_order": "ferromagnetic", "kind_of_order_is_decided_in_this_method": false, "net_moment_μB_per_formula_unit": 4.0, "band_gap_with_spin_orbit_eV": 1.24, "dimensions_of_bonding": 3, "is_polar": true, "nearest_neighbours_Å": {"Pu–Cl": 2.61, "Tl–Cl": 3.19, "Tl–Hg": 3.51}, "neighbours": {"Tl1": "6 Cl (3 at 3.20 and 3 at 3.25 Å) and 1 Hg at 3.51 Å", "Tl2": "6 Cl (3 at 3.19 and 3 at 3.26 Å)", "Hg": "1 Tl at 3.51 Å", "Pu": "6 Cl at 2.61 Å [PuCl₆ octahedron, angles 87 to 93°]", "Cl1": "1 Pu at 2.61 Å and 2 Tl at 3.20 and 3.26 Å", "Cl2": "1 Pu at 2.61 Å and 2 Tl at 3.19 and 3.25 Å"}, "lowest_mixture_of_other_formulas": [{"formula": "Tl2PuCl5", "space_group": "Pnma", "share_of_atoms": 0.8, "formation_energy_eV_per_atom": -1.865, "structure_is_from": "Alexandria"}, {"formula": "HgCl", "space_group": "I4/mmm", "share_of_atoms": 0.2, "formation_energy_eV_per_atom": -0.699, "structure_is_from": "the Materials Project"}], "energy_above_that_mixture_meV_per_atom": 153}, "notes_on_the_results": {"notes": ["The crystal's relaxation moved far from the starting structure.", "Through its 6 Cl, Tl1 shares edges with 3 Pu, and corners with 6 Tl (Tl–Cl–Tl 112 to 156°). Through its 6 Cl, Tl2 shares a face with 1 Pu, and corners with 6 Tl (Tl–Cl–Tl 112 to 156°) and 3 Pu. Through its 6 Cl, Pu shares a face with 1 Tl, edges with 3 Tl, and corners with 3 Tl. That count leaves out Hg.", "The formation energy is relative to hcp Tl, solid Hg, Pu's fitted energy and Cl₂'s fitted energy.", "The magnetic order is undecided, since the lowest states are too close to rank with confidence. The spins lie 7.6 Å or more apart and hardly couple, so they would be paramagnetic at all but the lowest temperatures.", "Occupations of the f shells' natural orbitals, out of 1 for each spin, with U = 1 eV on Pu: Pu, majority 0.99 × 4, 0.19 × 2, 0.09 and minority 0.12 × 2, 0.09, 0.04 × 2, 0.03, 0.00. These 5f orbitals are found without spin–orbit coupling, which would mix them, so the real states are combinations of them.", "The electrons with a U may settle in several states, and this is the lowest that a search found in this cell.", "The band gap is direct, at the zone-boundary point k = (0.5, 0, 0.5). Both edges of the gap belong to the majority spin. The valence bands are as high at Γ, to within 0.01 eV. The conduction bands are as low at a point near k = (0.52, −0.26, 0.04), to within 0.01 eV. Here k is in the reciprocal axes of the conventional cell."]}, "run_times": {"relaxation_and_ground_state": ["The learned potential PET-OMat, first guess at the structure, which DFT may not use (10 atoms): 8 s on 4 vCPUs (AMD EPYC).", "r²SCAN+U single point, 8 runs (spin-polarised): from 18 s (10 atoms, 16 k-points, light settings) to 1.8 min (10 atoms, 4×4×4 k-mesh, light settings) on 4 vCPUs (Intel Xeon), summing to 7.9 min.", "r²SCAN+U single point, 5 runs (spin-polarised, light settings): from 45 s (20 atoms, 16 k-points) to 4.2 min (40 atoms, 16 k-points) on 16 vCPUs (Intel Xeon), summing to 8.7 min.", "r²SCAN+U search for the lowest filling of the orbitals, 2 runs (10 atoms, 2×2×2 k-mesh, spin-polarised, light settings): 22 to 83 s each on 4 vCPUs (Intel Xeon).", "r²SCAN+U relaxation, 4 runs (spin-polarised): from 33 s (10 atoms, 25 k-points, 2 steps) to 4.0 min (10 atoms, 3×3×3 k-mesh, 17 steps) on 16 vCPUs (Intel Xeon), summing to 8.3 min.", "r²SCAN+U single point with band energies, 2 runs (10 atoms, 100 k-points, spin-polarised): 42 s (bands at 34 k-points) and 86 s (bands at 52 k-points) on 16 vCPUs (Intel Xeon).", "r²SCAN+U single point with band energies (10 atoms, 16 k-points, bands at 16 k-points, spin-polarised): 57 s on 4 vCPUs (Intel Xeon).", "r²SCAN+U+SOC single point with band energies, 2 runs (10 atoms, 16 k-points): 69 s (bands at 16 k-points) and 15 min (with a search for the band edges over many further k-points) on 16 vCPUs (Intel Xeon).", "Together these used 10 vCPU-hours."]}}